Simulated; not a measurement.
{"material": "rock-salt SrO, stress-free", "wanted": "its permittivity, soft modes and gap, as a capacitor's dielectric", "series": ["rock-salt MO, stress-free: M changes"], "method": "Plane-wave PAW DFT in VASP 6.6.1 (a patched build, r10), at 0 K and without spin, in a neutral periodic cell, Sr₈O₈. It has a cutoff of 600 eV, mostly the GW potentials, a correction for Pulay stress, and 32 k-points, moved a quarter of a step off Γ. The learned potential PET-MAD searched for distortions from 34 shaken starts, and PBEsol relaxed its lowest minimum. Each functional relaxed the atoms and the lattice itself, and went on downhill wherever a vibration at Γ was unstable, alone or with a strain, whose stiffness was taken from the learned potential. So only distortions with this cell's period were tried. Force constants are by central differences: along all 45 directions in PBEsol, and along the soft and polar ones (3 in r²SCAN+rVV10 and 3 in the LDA) in the others, with PBEsol's between the rest. Optical permittivities and Born charges are by perturbation theory, which VASP doesn't have for meta-GGAs. So each permittivity that is labelled r²SCAN+rVV10 has that functional's structure and forces, but PBEsol's optical part and Born charges on that structure. For fields of 1 MV/cm, the atoms are relaxed at fixed strain under the field's forces on their zero-field Born charges, with the symmetry that the field leaves. Gaps are on a finer mesh through Γ. A hybrid's is for the r²SCAN+rVV10 structure, as PBEsol's gap there plus the hybrid's change from it on a coarse mesh. The dielectric-dependent hybrid is PBE0 with its share of exact exchange set to 1 over PBEsol's mean optical permittivity there. G₀W₀'s gap is likewise PBEsol's plus its change, from PBEsol's orbitals in the primitive cell, with full-frequency screening and the basis extrapolated from cutoffs of 250 and 400 eV.", "definitions": "Permittivities are relative and at fixed strain, for one domain with classical ions at 0 K, and have no part from moving walls, hopping defects or carriers. a, b and c are the conventional axes of the ideal rock-salt structure, as this cell deforms them. Where it shears them, values along a, b and c are along the three perpendicular directions that lie nearest to them. A mean is a third of the trace. A numerical range is for every force constant being 0.1 eV/Å² stiffer or softer, and a permittivity is given as over a value where a direction that carries a dipole is too flat to resolve. The permittivity between two fields is the change in electric displacement over the change in field, each applied to the relaxed cell. An axis's soft mode is the lowest transverse vibration that gives at least a tenth of the ions' permittivity along it, or else the one that gives most. Where several give about a tenth, a slight change in the forces can change which that is. A negative frequency is an imaginary one. A polar distortion is one that allows a polarisation which the ions on their ideal sites wouldn't, and may be only a dopant's off-centring. Shifts are from the nearest ideal sites, less the anions' mean shift. Their polarisation has no part from the electrons, and includes that of the atoms that move around a dopant or vacancy, which isn't ferroelectricity. Space groups hold within 0.012 Å, and coordinations are Hoppe's effective ones. A cell's framework is the bonds of the cations on Sr's sites, up to 1.3 times each one's mean length. The cell counts as its phase while it keeps most of the ideal framework's bonds, gains few others, and keeps roughly its shape, so it may be tilted, distorted, or rebuilt around a dopant.", "known_errors": ["Against measurements, where the first method is judged by marks that were set beforehand. In these checks alone, a cell with any polar distortion counts as having a 1/ε of 0, since none of the measured crystals is ferroelectric.", "1/ε of rock-salt oxides at room temperature, in r²SCAN+rVV10, PBEsol and the LDA: 4 values are off by a mean 20%, 32% and 29%, or with signs −18%, −32% and −27% (mark 20%). That passes.", "1/ε between undoped oxides or their axes, in r²SCAN+rVV10, PBEsol and the LDA: 20 changes are off by 23%, 24% and 26% of their mean size (mark 50%); the sign is right in 20, 20 and 20 of 20 (mark 80%). That passes. Scored again afterwards, with each polar cell's own permittivity: 20 changes are off by 24%, 26% and 26% of their mean size; the sign is right in 20, 19 and 20 of 20.", "The permittivity in a field has no check against measurements for such oxides.", "Undoped oxides' soft modes at room temperature, in r²SCAN+rVV10, PBEsol and the LDA: 11 values are off by a mean 17%, 27% and 15%, or with signs −14%, −27% and −9% (mark 15%). That misses.", "Undoped oxides' lattice constants at room temperature, in r²SCAN+rVV10, PBEsol and the LDA: 12 values are off by a mean 0.2%, 0.3% and 1.2%, or with signs −0.2%, −0.3% and −1.2% (mark 0.5%). That passes.", "Undoped oxides' optical permittivity, which for the first method is PBEsol's on its structure, in r²SCAN+rVV10, PBEsol and the LDA: 7 values are off by a mean 15%, 16% and 15%, or with signs 15%, 16% and 15% (mark 10%). That misses.", "Undoped oxides' gaps, mostly optical ones, in HSE06, the dielectric-dependent hybrid, r²SCAN+rVV10, PBEsol and the LDA: 18 values are off by a mean 8%, 6%, 29%, 42% and 40%, or with signs −2.6%, 3.0%, −29%, −42% and −40% (mark 10%); 11 changes are off by 38%, 20%, 38%, 48% and 43% of their mean size (mark 50%); the sign is right in 10, 11, 10, 9 and 10 of 11 (mark 80%). That passes.", "A finer k-mesh moved a soft mode's force constant by up to 0.1 eV/Å² in rutile, anatase and SrTiO₃, which is about 3% of a permittivity of 100, and 30% of one of 1,000. Equivalent axes can differ by as much. Four cases were repeated whole on finer meshes, which moved their gaps by under 1%.", "In the first 63 repeats in Quantum ESPRESSO, with other potentials, PBEsol's 1/ε differed by a median 3%. Soft crystals differed more: KTaO₃'s permittivity was about 330 here and 2,500 there, and BaO's 109 and 75.", "The learned potential slightly favours polar forms. Of the first 135 cells that were searched again from another seed, two ended lower, by 1 and 4 meV per formula unit. "], "static_permittivity_along_a_b_c": {"r²SCAN+rVV10": [17.0, 17.0, 17.0], "PBEsol": [19.7, 19.7, 19.7], "LDA": [18.5, 18.5, 18.5]}, "mean_static_permittivity": {"r²SCAN+rVV10": 17.0, "PBEsol": 19.7, "LDA": 18.5}, "optical_permittivity_along_a_b_c": {"PBEsol on the r²SCAN+rVV10 structure": [3.86, 3.86, 3.86], "PBEsol": [3.87, 3.87, 3.87], "LDA": [3.88, 3.88, 3.88]}, "along c (the most polarisable axis in PBEsol)": {"static_permittivity's_numerical_range": {"r²SCAN+rVV10": [16.8, 17.3], "PBEsol": [19.3, 20.0], "LDA": [18.2, 18.8]}, "permittivity_between_fields_of_±1_MV_per_cm": {"r²SCAN+rVV10": 16.9, "PBEsol": 19.6, "LDA": 18.7}, "polarisation_gained_in_each_field_uC_per_cm2": {"r²SCAN+rVV10": [1.41, 1.41], "PBEsol": [1.65, 1.65], "LDA": [1.57, 1.57]}, "energy_stored_in_each_field_J_per_cm3": {"r²SCAN+rVV10": [0.7, 0.7], "PBEsol": [0.82, 0.82], "LDA": [0.79, 0.79]}}, "soft_mode_along_a_b_c_per_cm": {"r²SCAN+rVV10": [221, 221, 221], "PBEsol": [203, 203, 203], "LDA": [216, 216, 216]}, "its_share_of_the_ions'_permittivity": {"r²SCAN+rVV10": [1.0, 1.0, 1.0], "PBEsol": [1.0, 1.0, 1.0], "LDA": [1.0, 1.0, 1.0]}, "the_cell's_lowest_and_highest_optical_vibration_per_cm": {"PBEsol": [105, 424]}, "gap_eV": {"r²SCAN+rVV10": 3.75, "PBEsol": 3.19, "LDA": 3.11, "HSE06": 4.81, "dielectric-dependent hybrid": 5.62, "G₀W₀": 5.32}, "dielectric-dependent_hybrid's_share_of_exact_exchange": 0.259, "space_group": {"r²SCAN+rVV10": "Fm-3m", "PBEsol": "Fm-3m", "LDA": "Fm-3m"}, "a_b_c_A": {"r²SCAN+rVV10": [5.142, 5.142, 5.142], "PBEsol": [5.125, 5.125, 5.125], "LDA": [5.069, 5.069, 5.069]}, "angles_deg": {"r²SCAN+rVV10": [90.0, 90.0, 90.0], "PBEsol": [90.0, 90.0, 90.0], "LDA": [90.0, 90.0, 90.0]}, "volume_per_formula_unit_A3": {"r²SCAN+rVV10": 33.99, "PBEsol": 33.66, "LDA": 32.57}, "mean_polar_shift_of_Sr_along_a_b_c_A": {"r²SCAN+rVV10": [0.0, 0.0, 0.0], "PBEsol": [0.0, 0.0, 0.0], "LDA": [0.0, 0.0, 0.0]}, "what_explains_them_in_r²SCAN+rVV10": {"by_element": {"Sr": {"mean_bond_A": 2.571, "shortest_bond_A": 2.571, "coordination": 6.0, "largest_shift_A": 0.0, "mean_PBEsol_born_charge_along_a_b_c_e": [2.45, 2.45, 2.45]}, "O": {"largest_shift_A": 0.0, "mean_PBEsol_born_charge_along_a_b_c_e": [-2.45, -2.45, -2.45]}}, "framework's_bonds": {"ideal": 48, "lost": 0, "new": 0}, "valence_edge": {"over_the_mean_potential_at_the_oxygen_cores_eV": 120.96, "elements'_shares": {"O": 0.95, "Sr": 0.05}}, "conduction_edge": {"over_the_mean_potential_at_the_oxygen_cores_eV": 124.7, "elements'_shares": {"Sr": 0.98}}}, "second_code": {"method": "PBEsol in Quantum ESPRESSO 7.5, with PseudoDojo's norm-conserving potentials at 100 Ry, on VASP's PBEsol structure and k-points. It has its own optical permittivity, Born charges and forces, with the ions free only along VASP's responses to fields. A negative inverse means that this structure is unstable there.", "1000_over_each_principal_static_permittivity": {"VASP": [50.9, 50.9, 50.9], "Quantum ESPRESSO": [50.3, 50.3, 50.3]}, "mean_optical_permittivity": {"VASP": 3.87, "Quantum ESPRESSO": 3.85}, "its_pressure_less_VASP's_GPa": -0.3}, "wholly_in_r²SCAN+rVV10": {"method": "The same structure and force constants, with r²SCAN+rVV10's own optical permittivity and Born charges, from finite fields on a k-mesh of their own. In tests in PBEsol, such meshes made the optical permittivity 2 to 3% too low.", "static_permittivity_along_a_b_c": [16.2, 16.2, 16.2], "optical_permittivity_along_a_b_c": [3.51, 3.51, 3.51]}, "r²SCAN+rVV10_structure": {"cell_A": [[5.142, 5.142, 0.0], [5.142, 0.0, 5.142], [5.142, 0.0, -5.142]], "fractional_positions": {"Sr": "0.0000 0.0000 0.5000; 0.0000 0.0000 0.0000; 0.0000 0.5000 0.0000; 0.5000 0.0000 0.0000; 0.5000 0.0000 0.5000; 0.0000 0.5000 0.5000; 0.5000 0.5000 0.0000; 0.5000 0.5000 0.5000", "O": "0.0000 0.2500 0.2500; 0.5000 0.2500 0.7500; 0.0000 0.2500 0.7500; 0.5000 0.7500 0.2500; 0.0000 0.7500 0.7500; 0.5000 0.2500 0.2500; 0.0000 0.7500 0.2500; 0.5000 0.7500 0.7500"}}, "run_times": ["a search with the learned potential PET-MAD, 2 runs (8 to 16 atoms): 30 to 47 s each on 16 vCPUs (AMD EPYC, Intel Xeon).", "PBEsol permittivity and Born charges by perturbation theory in Quantum ESPRESSO (16 atoms): 1,341 s on 16 vCPUs (Intel Xeon).", "PBEsol forces on displaced atoms in Quantum ESPRESSO, 3 runs (16 atoms): 475 to 554 s each on 16 vCPUs (AMD EPYC, Intel Xeon)."]}